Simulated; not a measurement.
{"formula": "TlNpSn2I8", "space_group": "P2/m", "property": "magnetic ground state among collinear orders", "method": {"name": "r²SCAN+U (U = 1 eV on Np)", "program": "dft", "known_error": "Our tests don't give its error for the magnetic order of a compound of Np or Pu, and it can choose the wrong order, or give one to a crystal that really has none."}, "notes": ["The moments are spins alone, and a site's is that within a sphere whose radius is about 0.4 of its atom's shortest bond.", "The values with spin–orbit coupling rest on a further run, with no atom moved and the spins started along c. All the others leave it out. A small change in an actinide's spin doesn't show that the coupling matters little.", "The moments on neptunium are the spins alone, without the orbital moment, which opposes the spin and is usually as large or larger. The real moments on neptunium, and their order, may be quite different, or they may vanish.", "With spin–orbit coupling a gap in r²SCAN+U is usually too narrow, so it needn't be nearer the real one than the gap without."], "caution": "Some of these results are doubtful; see the notes after them.", "structure": {"cell": {"a": 7.391, "b": 9.483, "c": 7.775, "beta": 90.91}, "sites": [["Tl", "1a", 0, 0, 0], ["Np", "1b", 0, 0.5, 0], ["Sn", "2l", 0.5, 0.2454, 0.5], ["I", "2m", 0.2673, 0, 0.6366], ["I", "2n", 0.2409, 0.5, 0.6675], ["I", "4o", 0.2577, 0.2699, 0.1565]], "relaxed_in": "r²SCAN+U (U = 1 eV on Np)", "starting_structure": "a calculated one from the Alexandria database"}, "values": {"magnetic_order": "ferromagnetic", "kind_of_order_is_decided_in_this_method": false, "net_moment_μB_per_formula_unit": 4.0, "magnetisation_T": 0.086, "site_moments_μB": {"Np": 3.87}, "with_spin_orbit": {"sizes_of_spin_moments_μB": {"Np": 3.74}, "net_spin_moment_μB_per_formula_unit": 3.89}, "without_it_on_the_same_k_points": {"sizes_of_spin_moments_μB": {"Np": 3.87}, "net_spin_moment_μB_per_formula_unit": 4.0}, "list_of_orders": [{"order": "spins opposed in none of the Np–Np pairs at 7.39 Å, all at 7.77 Å and all at 9.48 Å", "energy_meV_per_magnetic_atom": -0.6}, {"order": "spins opposed in none of the Np–Np pairs at 7.39 Å, all at 7.77 Å and none at 9.48 Å", "energy_meV_per_magnetic_atom": -0.5}, {"order": "spins opposed in all of the Np–Np pairs at 7.39 Å, none at 7.77 Å and all at 9.48 Å", "energy_meV_per_magnetic_atom": -0.5}, {"order": "spins opposed in all of the Np–Np pairs at 7.39 Å, none at 7.77 Å and none at 9.48 Å", "energy_meV_per_magnetic_atom": -0.5}, {"order": "parallel spins", "energy_meV_per_magnetic_atom": 0}]}, "ground_state": {"method": "r²SCAN+U", "program": "dft", "energy_above_hull_meV_per_atom": 43}, "notes_on_the_results": {"notes": ["By their coarse meshes of k-points, the list's energies can be several meV off.", "The magnetic order is undecided, since the lowest states are too close to rank with confidence. One of them has opposed spins and no net moment, and the values are for another. The spins lie 7.4 Å or more apart and hardly couple, so they would be paramagnetic at all but the lowest temperatures.", "This is the lowest state found from eight collinear starts. The list's distances and energies, per Np, are from rougher runs with fewer k-points, on the structure relaxed from parallel spins. With the full k-points, and relaxed only where that promised a gain, the best other state lies 0.2 meV per Np higher. The gap depends on the order: in r²SCAN+U and on the same k-points, another state, with opposed spins and no net moment, has a gap that is 0.17 eV wider. The list leaves out further states, from −0.1 up.", "The electrons with a U may settle in several states, and this is the lowest that a search found in this cell. A run that starts from free atoms' orbitals, with high parallel spins, ends instead in another insulating state. That lies 23 meV per atom above the lowest state that a search of the orbitals finds, with both on a starting guess that a learned potential had relaxed and DFT hadn't."]}}